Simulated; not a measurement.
{"series": "A free film of polar orthorhombic (Pca2₁) ZrO2 with (100) faces, 6 layers of cations thick, bare", "what_changes": "the strain", "about": "These values are gathered from the members' own records, and the series may have further members that aren't given here. A pair of members is compared in the methods that have both. The methods disagree on it if two put it in opposite orders, each by more than any stated margin, and it's otherwise too close to tell if one is within that margin. Signs are counted likewise. A percentage is null where the mean size is within the margin. Agreement between methods doesn't show that they're right.", "quantities": [{"quantity": "the mean surface energy of its two faces, in J/m²", "methods_and_checks": ["Single points, in VASP unless another code is named, on r²SCAN+rVV10 structures that the learned potential PET-MAD searched, at 0 K with static nuclei. One-shot HSE06 is HSE06's energy and levels on r²SCAN+rVV10's orbitals, without self-consistency. r²SCAN+rVV10's bare surface energies, as means over Wulff shapes, against 17 measured on oxides, nearly all by calorimetry on powders: 28% off on average (our mark is 25%), and 7 are too large in size; the changes between them are 79% off (mark 50%), and 37 of 49 go the right way. This missed our marks. The measurements disagree too: monoclinic ZrO2 has 3.45 J/m² by its heat of solution (Radha et al., 2009), and 1.93 by that of adsorbing water (Drazin and Castro, 2015). r²SCAN+rVV10's shifts of the outer atoms, against 18 from diffraction on TiO2, Al2O3, MgO and ZnO: 64% off on average (our mark is 40%), and 12 are too large in size; 16 of 18 have the right sign. This missed our marks. A search with twice the effort, from another seed, found a lower form, by over 0.02 J/m², in 0 of 40 bare films that keep their phase. The largest gain was 0.00 J/m², or 0% of their mean surface energy. The records give the forms so found, but a film with no such start may have missed as much."], "members": [{"member": "at -3% biaxial strain", "r²SCAN+rVV10": 1.858, "r²SCAN": 1.574, "PBEsol": 1.521, "LDA": 1.814, "one-shot HSE06": 1.416, "HSE06": 1.416}, {"member": "at -1.5% biaxial strain", "r²SCAN+rVV10": 1.802, "r²SCAN": 1.53, "PBEsol": 1.481, "LDA": 1.769, "one-shot HSE06": 1.386, "HSE06": 1.387}, {"member": "at its crystal's own lattice", "note": "A film that we count as having left this phase is 0.03 J/m² lower in r²SCAN+rVV10.", "r²SCAN+rVV10": 1.766, "r²SCAN": 1.505, "PBEsol": 1.457, "LDA": 1.737, "one-shot HSE06": 1.372, "HSE06": 1.373}, {"member": "at +1.5% biaxial strain", "note": "A film that we count as having left this phase is 0.13 J/m² lower in r²SCAN+rVV10. Any faces with which it leaves its phase are passed over, so its faces needn't be those that it has at other thicknesses.", "r²SCAN+rVV10": 1.743, "r²SCAN": 1.49, "PBEsol": 1.444, "LDA": 1.718, "one-shot HSE06": 1.366, "HSE06": 1.367, "PBEsol in Quantum ESPRESSO": 1.457}, {"member": "at +3% biaxial strain", "note": "A film that we count as having left this phase is 0.43 J/m² lower in r²SCAN+rVV10. Any faces with which it leaves its phase are passed over, so its faces needn't be those that it has at other thicknesses.", "r²SCAN+rVV10": 1.899, "r²SCAN": 1.639, "PBEsol": 1.525, "LDA": 1.777, "one-shot HSE06": 1.455, "HSE06": 1.455}, {"member": "with its lattice free", "note": "It has left its phase, as it was cut."}], "agreement": {"margin": 0.02, "all methods": {"on_each_member's_sign": {"agree": 5, "disagree": 0}, "on_each_pair's_order": {"agree": 5, "disagree": 1, "too_close_to_tell": 4}}, "r²SCAN against r²SCAN+rVV10": {"on_each_member's_sign": {"agree": 5, "disagree": 0}, "on_each_pair's_order": {"agree": 9, "disagree": 0, "too_close_to_tell": 1}, "mean_difference": -0.266, "mean_absolute_difference_as_percent_of_the_mean_size": 14.7, "mean_absolute_difference_in_changes_between_members_as_percent_of_their_mean_size": 18.3}, "PBEsol against r²SCAN+rVV10": {"on_each_member's_sign": {"agree": 5, "disagree": 0}, "on_each_pair's_order": {"agree": 8, "disagree": 0, "too_close_to_tell": 2}, "mean_difference": -0.328, "mean_absolute_difference_as_percent_of_the_mean_size": 18.1, "mean_absolute_difference_in_changes_between_members_as_percent_of_their_mean_size": 44.1}, "LDA against r²SCAN+rVV10": {"on_each_member's_sign": {"agree": 5, "disagree": 0}, "on_each_pair's_order": {"agree": 7, "disagree": 1, "too_close_to_tell": 2}, "mean_difference": -0.0506, "mean_absolute_difference_as_percent_of_the_mean_size": 2.8, "mean_absolute_difference_in_changes_between_members_as_percent_of_their_mean_size": 51.7}, "one-shot HSE06 against r²SCAN+rVV10": {"on_each_member's_sign": {"agree": 5, "disagree": 0}, "on_each_pair's_order": {"agree": 7, "disagree": 0, "too_close_to_tell": 3}, "mean_difference": -0.415, "mean_absolute_difference_as_percent_of_the_mean_size": 22.9, "mean_absolute_difference_in_changes_between_members_as_percent_of_their_mean_size": 45.0}, "HSE06 against r²SCAN+rVV10": {"on_each_member's_sign": {"agree": 5, "disagree": 0}, "on_each_pair's_order": {"agree": 7, "disagree": 0, "too_close_to_tell": 3}, "mean_difference": -0.414, "mean_absolute_difference_as_percent_of_the_mean_size": 22.8, "mean_absolute_difference_in_changes_between_members_as_percent_of_their_mean_size": 45.8}}}, {"quantity": "the film's energy over the compound's usual crystal, in meV per cation", "methods_and_checks": ["Single points, in VASP unless another code is named, on r²SCAN+rVV10 structures that the learned potential PET-MAD searched, at 0 K with static nuclei. One-shot HSE06 is HSE06's energy and levels on r²SCAN+rVV10's orbitals, without self-consistency. r²SCAN+rVV10's bare surface energies, as means over Wulff shapes, against 17 measured on oxides, nearly all by calorimetry on powders: 28% off on average (our mark is 25%), and 7 are too large in size; the changes between them are 79% off (mark 50%), and 37 of 49 go the right way. This missed our marks. The measurements disagree too: monoclinic ZrO2 has 3.45 J/m² by its heat of solution (Radha et al., 2009), and 1.93 by that of adsorbing water (Drazin and Castro, 2015). r²SCAN+rVV10's shifts of the outer atoms, against 18 from diffraction on TiO2, Al2O3, MgO and ZnO: 64% off on average (our mark is 40%), and 12 are too large in size; 16 of 18 have the right sign. This missed our marks. A search with twice the effort, from another seed, found a lower form, by over 0.02 J/m², in 0 of 40 bare films that keep their phase. The largest gain was 0.00 J/m², or 0% of their mean surface energy. The records give the forms so found, but a film with no such start may have missed as much."], "members": [{"member": "at -3% biaxial strain", "r²SCAN+rVV10": 577.5, "r²SCAN": 535.6, "PBEsol": 496.3, "LDA": 524.9, "one-shot HSE06": 497.3, "HSE06": 498.0}, {"member": "at -1.5% biaxial strain", "r²SCAN+rVV10": 522.4, "r²SCAN": 473.7, "PBEsol": 449.7, "LDA": 495.1, "one-shot HSE06": 441.5, "HSE06": 442.2}, {"member": "at its crystal's own lattice", "note": "A film that we count as having left this phase is 0.03 J/m² lower in r²SCAN+rVV10.", "r²SCAN+rVV10": 507.6, "r²SCAN": 452.9, "PBEsol": 442.3, "LDA": 505.2, "one-shot HSE06": 429.8, "HSE06": 430.4}, {"member": "at +1.5% biaxial strain", "note": "A film that we count as having left this phase is 0.13 J/m² lower in r²SCAN+rVV10. Any faces with which it leaves its phase are passed over, so its faces needn't be those that it has at other thicknesses.", "r²SCAN+rVV10": 535.6, "r²SCAN": 475.1, "PBEsol": 476.1, "LDA": 558.3, "one-shot HSE06": 463.2, "HSE06": 463.4}, {"member": "at +3% biaxial strain", "note": "A film that we count as having left this phase is 0.43 J/m² lower in r²SCAN+rVV10. Any faces with which it leaves its phase are passed over, so its faces needn't be those that it has at other thicknesses.", "r²SCAN+rVV10": 655.8, "r²SCAN": 585.6, "PBEsol": 576.6, "LDA": 674.2, "one-shot HSE06": 567.8, "HSE06": 567.3}, {"member": "with its lattice free", "note": "It has left its phase, as it was cut.", "r²SCAN+rVV10": 376.3, "r²SCAN": 314.0, "PBEsol": 294.6, "LDA": 363.6, "one-shot HSE06": 277.0, "HSE06": 277.3}], "agreement": {"margin": 3.0, "all methods": {"on_each_member's_sign": {"agree": 6, "disagree": 0}, "on_each_pair's_order": {"agree": 12, "disagree": 2, "too_close_to_tell": 1}}, "r²SCAN against r²SCAN+rVV10": {"on_each_member's_sign": {"agree": 6, "disagree": 0}, "on_each_pair's_order": {"agree": 14, "disagree": 0, "too_close_to_tell": 1}, "mean_difference": -56.4, "mean_absolute_difference_as_percent_of_the_mean_size": 10.7, "mean_absolute_difference_in_changes_between_members_as_percent_of_their_mean_size": 11.6}, "PBEsol against r²SCAN+rVV10": {"on_each_member's_sign": {"agree": 6, "disagree": 0}, "on_each_pair's_order": {"agree": 15, "disagree": 0}, "mean_difference": -73.3, "mean_absolute_difference_as_percent_of_the_mean_size": 13.8, "mean_absolute_difference_in_changes_between_members_as_percent_of_their_mean_size": 10.2}, "LDA against r²SCAN+rVV10": {"on_each_member's_sign": {"agree": 6, "disagree": 0}, "on_each_pair's_order": {"agree": 13, "disagree": 2}, "mean_difference": -8.98, "mean_absolute_difference_as_percent_of_the_mean_size": 4.3, "mean_absolute_difference_in_changes_between_members_as_percent_of_their_mean_size": 32.3}, "one-shot HSE06 against r²SCAN+rVV10": {"on_each_member's_sign": {"agree": 6, "disagree": 0}, "on_each_pair's_order": {"agree": 15, "disagree": 0}, "mean_difference": -83.1, "mean_absolute_difference_as_percent_of_the_mean_size": 15.7, "mean_absolute_difference_in_changes_between_members_as_percent_of_their_mean_size": 10.2}, "HSE06 against r²SCAN+rVV10": {"on_each_member's_sign": {"agree": 6, "disagree": 0}, "on_each_pair's_order": {"agree": 15, "disagree": 0}, "mean_difference": -82.8, "mean_absolute_difference_as_percent_of_the_mean_size": 15.6, "mean_absolute_difference_in_changes_between_members_as_percent_of_their_mean_size": 10.4}}}, {"quantity": "the film's gap, in eV", "methods_and_checks": ["Single points, in VASP unless another code is named, on r²SCAN+rVV10 structures that the learned potential PET-MAD searched, at 0 K with static nuclei. One-shot HSE06 is HSE06's energy and levels on r²SCAN+rVV10's orbitals, without self-consistency. The crystals' ionisation energies in HSE06, one-shot or self-consistent, against 9 from photoemission on oxides and GaN: 7% off on average (our mark is 10%), and 3 are too large in size; the changes between them are 71% off (mark 50%), and 24 of 27 go the right way. This missed our marks. A search with twice the effort, from another seed, found a lower form, by over 0.02 J/m², in 0 of 40 bare films that keep their phase. The largest gain was 0.00 J/m², or 0% of their mean surface energy. The records give the forms so found, but a film with no such start may have missed as much. One-shot gaps are wider than self-consistent ones by 10% in TiO2, 32% in CeO2, and within 5% of them in our other compounds that had both."], "members": [{"member": "at -3% biaxial strain", "r²SCAN+rVV10": 4.23, "one-shot HSE06": 5.43, "HSE06": 5.33}, {"member": "at -1.5% biaxial strain", "r²SCAN+rVV10": 4.13, "one-shot HSE06": 5.34, "HSE06": 5.23}, {"member": "at its crystal's own lattice", "note": "A film that we count as having left this phase is 0.03 J/m² lower in r²SCAN+rVV10.", "r²SCAN+rVV10": 4.01, "one-shot HSE06": 5.22, "HSE06": 5.1}, {"member": "at +1.5% biaxial strain", "note": "A film that we count as having left this phase is 0.13 J/m² lower in r²SCAN+rVV10. Any faces with which it leaves its phase are passed over, so its faces needn't be those that it has at other thicknesses.", "r²SCAN+rVV10": 3.91, "one-shot HSE06": 5.11, "HSE06": 4.99}, {"member": "at +3% biaxial strain", "note": "A film that we count as having left this phase is 0.43 J/m² lower in r²SCAN+rVV10. Any faces with which it leaves its phase are passed over, so its faces needn't be those that it has at other thicknesses.", "r²SCAN+rVV10": 3.91, "one-shot HSE06": 5.15, "HSE06": 5.0}, {"member": "with its lattice free", "note": "It has left its phase, as it was cut.", "r²SCAN+rVV10": 4.61, "one-shot HSE06": 5.86, "HSE06": 5.74}], "agreement": {"margin": 0.05, "all methods": {"on_each_member's_sign": {"agree": 6, "disagree": 0}, "on_each_pair's_order": {"agree": 14, "disagree": 0, "too_close_to_tell": 1}}, "one-shot HSE06 against r²SCAN+rVV10": {"on_each_member's_sign": {"agree": 6, "disagree": 0}, "on_each_pair's_order": {"agree": 14, "disagree": 0, "too_close_to_tell": 1}, "mean_difference": 1.22, "mean_absolute_difference_as_percent_of_the_mean_size": 29.5, "mean_absolute_difference_in_changes_between_members_as_percent_of_their_mean_size": 8.1}, "HSE06 against r²SCAN+rVV10": {"on_each_member's_sign": {"agree": 6, "disagree": 0}, "on_each_pair's_order": {"agree": 14, "disagree": 0, "too_close_to_tell": 1}, "mean_difference": 1.1, "mean_absolute_difference_as_percent_of_the_mean_size": 26.6, "mean_absolute_difference_in_changes_between_members_as_percent_of_their_mean_size": 6.3}}}, {"quantity": "the crystal's ionisation energy through the film's faces, as their mean, in eV", "methods_and_checks": ["Single points, in VASP unless another code is named, on r²SCAN+rVV10 structures that the learned potential PET-MAD searched, at 0 K with static nuclei. One-shot HSE06 is HSE06's energy and levels on r²SCAN+rVV10's orbitals, without self-consistency. The crystals' ionisation energies in HSE06, one-shot or self-consistent, against 9 from photoemission on oxides and GaN: 7% off on average (our mark is 10%), and 3 are too large in size; the changes between them are 71% off (mark 50%), and 24 of 27 go the right way. This missed our marks. A search with twice the effort, from another seed, found a lower form, by over 0.02 J/m², in 0 of 40 bare films that keep their phase. The largest gain was 0.00 J/m², or 0% of their mean surface energy. The records give the forms so found, but a film with no such start may have missed as much. One-shot gaps are wider than self-consistent ones by 10% in TiO2, 32% in CeO2, and within 5% of them in our other compounds that had both."], "members": [{"member": "at -3% biaxial strain", "r²SCAN+rVV10": 7.93, "one-shot HSE06": 8.69, "HSE06": 8.72}, {"member": "at -1.5% biaxial strain", "r²SCAN+rVV10": 7.89, "one-shot HSE06": 8.64, "HSE06": 8.65}, {"member": "at its crystal's own lattice", "note": "A film that we count as having left this phase is 0.03 J/m² lower in r²SCAN+rVV10.", "r²SCAN+rVV10": 7.78, "one-shot HSE06": 8.53, "HSE06": 8.54}, {"member": "at +1.5% biaxial strain", "note": "A film that we count as having left this phase is 0.13 J/m² lower in r²SCAN+rVV10. Any faces with which it leaves its phase are passed over, so its faces needn't be those that it has at other thicknesses.", "r²SCAN+rVV10": 7.69, "one-shot HSE06": 8.43, "HSE06": 8.44}, {"member": "at +3% biaxial strain", "note": "A film that we count as having left this phase is 0.43 J/m² lower in r²SCAN+rVV10. Any faces with which it leaves its phase are passed over, so its faces needn't be those that it has at other thicknesses.", "r²SCAN+rVV10": 7.47, "one-shot HSE06": 8.21, "HSE06": 8.21}, {"member": "with its lattice free", "note": "It has left its phase, as it was cut."}], "agreement": {"margin": 0.05, "all methods": {"on_each_member's_sign": {"agree": 5, "disagree": 0}, "on_each_pair's_order": {"agree": 9, "disagree": 0, "too_close_to_tell": 1}}, "one-shot HSE06 against r²SCAN+rVV10": {"on_each_member's_sign": {"agree": 5, "disagree": 0}, "on_each_pair's_order": {"agree": 9, "disagree": 0, "too_close_to_tell": 1}, "mean_difference": 0.748, "mean_absolute_difference_as_percent_of_the_mean_size": 9.6, "mean_absolute_difference_in_changes_between_members_as_percent_of_their_mean_size": 4.5}, "HSE06 against r²SCAN+rVV10": {"on_each_member's_sign": {"agree": 5, "disagree": 0}, "on_each_pair's_order": {"agree": 9, "disagree": 0, "too_close_to_tell": 1}, "mean_difference": 0.76, "mean_absolute_difference_as_percent_of_the_mean_size": 9.8, "mean_absolute_difference_in_changes_between_members_as_percent_of_their_mean_size": 9.8}}}, {"quantity": "the mean surface stress, in N/m", "methods_and_checks": ["Single points, in VASP unless another code is named, on r²SCAN+rVV10 structures that the learned potential PET-MAD searched, at 0 K with static nuclei. One-shot HSE06 is HSE06's energy and levels on r²SCAN+rVV10's orbitals, without self-consistency. It hasn't been checked against measurements. A search with twice the effort, from another seed, found a lower form, by over 0.02 J/m², in 0 of 40 bare films that keep their phase. The largest gain was 0.00 J/m², or 0% of their mean surface energy. The records give the forms so found, but a film with no such start may have missed as much."], "members": [{"member": "at -3% biaxial strain", "r²SCAN+rVV10": -0.36}, {"member": "at -1.5% biaxial strain", "r²SCAN+rVV10": 0.37}, {"member": "at its crystal's own lattice", "note": "A film that we count as having left this phase is 0.03 J/m² lower in r²SCAN+rVV10.", "r²SCAN+rVV10": 0.78}, {"member": "at +1.5% biaxial strain", "note": "A film that we count as having left this phase is 0.13 J/m² lower in r²SCAN+rVV10. Any faces with which it leaves its phase are passed over, so its faces needn't be those that it has at other thicknesses.", "r²SCAN+rVV10": 1.03}, {"member": "at +3% biaxial strain", "note": "A film that we count as having left this phase is 0.43 J/m² lower in r²SCAN+rVV10. Any faces with which it leaves its phase are passed over, so its faces needn't be those that it has at other thicknesses.", "r²SCAN+rVV10": -3.26}]}, {"quantity": "the polar shift in the film's middle, as a percentage of the crystal's", "methods_and_checks": ["Single points, in VASP unless another code is named, on r²SCAN+rVV10 structures that the learned potential PET-MAD searched, at 0 K with static nuclei. One-shot HSE06 is HSE06's energy and levels on r²SCAN+rVV10's orbitals, without self-consistency. It hasn't been checked against measurements. A search with twice the effort, from another seed, found a lower form, by over 0.02 J/m², in 0 of 40 bare films that keep their phase. The largest gain was 0.00 J/m², or 0% of their mean surface energy. The records give the forms so found, but a film with no such start may have missed as much."], "members": [{"member": "at -3% biaxial strain", "r²SCAN+rVV10": 86.0}, {"member": "at -1.5% biaxial strain", "r²SCAN+rVV10": 83.0}, {"member": "at its crystal's own lattice", "note": "A film that we count as having left this phase is 0.03 J/m² lower in r²SCAN+rVV10.", "r²SCAN+rVV10": 79.0}, {"member": "at +1.5% biaxial strain", "note": "A film that we count as having left this phase is 0.13 J/m² lower in r²SCAN+rVV10. Any faces with which it leaves its phase are passed over, so its faces needn't be those that it has at other thicknesses.", "r²SCAN+rVV10": 78.0}, {"member": "at +3% biaxial strain", "note": "A film that we count as having left this phase is 0.43 J/m² lower in r²SCAN+rVV10. Any faces with which it leaves its phase are passed over, so its faces needn't be those that it has at other thicknesses.", "r²SCAN+rVV10": 77.0}, {"member": "with its lattice free", "note": "It has left its phase, as it was cut."}]}]}